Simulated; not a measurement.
{"formula": "Zr2ON2", "space_group": "P1", "property": "orbital make-up of the electronic states", "method": {"name": "r²SCAN, with Löwdin's projections of the states", "program": "our DFT code", "known_error": "In our tests on 61 crystals, our DFT code and VASP agreed within 0.05 eV on a centre and 1 point on a share nine times in ten, but another choice of orbitals often changes a share by 10 to 60% of itself, and typically moves a centre by 0.1 eV, or by 0.3 for an early metal's d and 0.7 for a metal's p."}, "notes": ["Our DFT code projects the states on free atoms' orbitals, made orthogonal by Löwdin's method, and our own script averages over energy, so counts and shares are approximate.", "A shell's centre is the mean energy of the middle 80% of its filled states, over all its element's atoms, and its marks are the means around their 10% and 90% points. Its count includes its share of the bonds, so a formally empty shell has one too.", "What a shell has below the lowest energy that is counted, as in the 2s bands of N, O and F, is left out, so its count can be short.", "Energies are from the valence-band top, and states are counted down to −12 eV. A shell may have gaps between its marks, so its centre is a mean and needn't be a level. Weight in a distant band can pull a mark far out, and the centre too.", "The shares of the highest filled and the lowest empty state are means over any states that are degenerate with them. Those within 0.3 eV can differ, since a flatter band nearby can outweigh that state.", "The rest of the states lies in shells that aren't named, such as most elements' outer s, or in no orbital, as between the atoms. Most metals' empty p shells aren't projected on, so their neighbours' counts and shares take in part of that weight.", "The remaining notes are on the crystal's structure and ground state.", "The gap in r²SCAN is typically 20 to 30% too narrow, by our tests."], "values": {"filled_shells": {"Zr 4d": {"electrons_per_atom": 1.9, "centre_eV": -3.17, "lower_mark_eV": -4.8, "upper_mark_eV": -1.2}, "O 2p": {"electrons_per_atom": 4.9, "centre_eV": -3.9, "lower_mark_eV": -5.0, "upper_mark_eV": -1.5}, "N 2p": {"electrons_per_atom": 4.2, "centre_eV": -2.07, "lower_mark_eV": -3.9, "upper_mark_eV": -0.6}}, "shares_within_0.3_eV_of_the_valence_band_top_percent": {"N 2p": 80, "Zr 4d": 10, "O 2p": 5, "the rest": 4}, "shares_within_0.3_eV_of_the_conduction_band_bottom_percent": {"Zr 4d": 90, "N 2p": 6, "O 2p": 2, "the rest": 2}, "shares_of_the_highest_filled_state_percent": {"N 2p": 84, "Zr 4d": 8, "O 2p": 3, "the rest": 4}, "shares_of_the_lowest_empty_state_percent": {"Zr 4d": 93, "N 2p": 5, "O 2p": 1, "the rest": 1}}, "structure": {"cell": {"a": 8.772, "b": 8.777, "c": 8.796, "alpha": 109.43, "beta": 109.42, "gamma": 109.43}, "sites": [["Zr", "1a", 0, 0, 0], ["Zr", "1a", 0.0034, 0.5009, 0.4927], ["Zr", "1a", 0.0417, 0.7843, 0.3204], ["Zr", "1a", 0.2204, 0.7494, 0.0427], ["Zr", "1a", 0.2468, 0.0384, 0.7793], ["Zr", "1a", 0.255, 0.5306, 0.274], ["Zr", "1a", 0.2833, 0.3145, 0.5337], ["Zr", "1a", 0.4686, 0.2919, 0.2493], ["Zr", "1a", 0.5011, 0.0689, 0.5691], ["Zr", "1a", 0.5083, 0.5642, 0.0707], ["Zr", "1a", 0.5472, 0.7828, 0.8189], ["Zr", "1a", 0.7258, 0.2554, 0.0321], ["Zr", "1a", 0.7561, 0.5425, 0.7958], ["Zr", "1a", 0.7682, 0.0334, 0.2855], ["Zr", "1a", 0.7939, 0.8163, 0.5347], ["Zr", "1a", 0.9738, 0.2852, 0.7532], ["O", "1a", 0.2691, 0.9977, 0.0209], ["O", "1a", 0.2881, 0.5862, 0.5601], ["O", "1a", 0.4779, 0.9811, 0.7651], ["O", "1a", 0.4828, 0.814, 0.0487], ["O", "1a", 0.5336, 0.2929, 0.51], ["O", "1a", 0.7093, 0.0237, 0.5082], ["O", "1a", 0.7205, 0.2746, 0.3046], ["O", "1a", 0.9924, 0.5461, 0.7497], ["N", "1a", 0.0186, 0.7618, 0.5628], ["N", "1a", 0.0258, 0.2645, 0.5219], ["N", "1a", 0.0286, 0.0806, 0.7959], ["N", "1a", 0.2144, 0.2612, 0.255], ["N", "1a", 0.222, 0.4937, 0.0114], ["N", "1a", 0.2513, 0.0718, 0.5507], ["N", "1a", 0.3071, 0.8094, 0.3191], ["N", "1a", 0.4964, 0.303, 0.0142], ["N", "1a", 0.5145, 0.5245, 0.8152], ["N", "1a", 0.528, 0.5654, 0.3303], ["N", "1a", 0.7394, 0.7598, 0.7379], ["N", "1a", 0.7636, 0.3014, 0.8239], ["N", "1a", 0.7889, 0.7995, 0.2727], ["N", "1a", 0.7944, 0.0447, 0.0563], ["N", "1a", 0.9824, 0.4986, 0.2432], ["N", "1a", 0.984, 0.7709, 0.0531]], "relaxed_in": "r²SCAN", "starting_structure": "a calculated one from the Materials Project"}, "ground_state": {"method": "r²SCAN", "program": "our DFT code", "energy_above_hull_meV_per_atom": 0, "magnetic_order": "none"}, "run_times": {"this_property": ["Our DFT code, r²SCAN single point with density of states (40 atoms, 4×4×4 k-mesh, 8×8×8 k-mesh for the density of states): 12 min on 16 vCPUs (AMD EPYC)."]}}